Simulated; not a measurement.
{"formula": "SrLa2O4", "space_group": "Pnma", "property": "elastic stiffness", "method": {"name": "r²SCAN, from the stresses under strains of about 1% with the atoms relaxed, at 0 K", "program": "dft", "known_error": "In our tests of r²SCAN on semiconductors and insulators without moments, the bulk modulus was typically 6% from the measured one (167 crystals), and the shear modulus 4%, mostly too high (57)."}, "notes": ["The constants are the independent ones, in Voigt's notation, with x along a and y in the plane of a and b.", "The first three moduli are a polycrystal's, as Hill's means of Reuss's and Voigt's bounds, and they give the sound speeds and the Debye temperature. The hydrostatic bulk modulus is a single crystal's, in the limit of zero pressure. The minimum conductivity is Cahill's estimate of what vibrations alone would carry in the same solid fully disordered, at high temperature, and isn't the crystal's.", "An elastically stable crystal can still have unstable vibrations.", "The remaining notes are on the crystal's structure and ground state.", "The gap in r²SCAN is typically 20 to 30% too narrow, by our tests."], "caution": "The crystal's structure or ground state is in some doubt; see the notes after the results.", "structure": {"cell": {"a": 10.286, "b": 3.671, "c": 12.36}, "sites": [["Sr", "4c", 0.2572, 0.25, 0.1451], ["La", "4c", 0.063, 0.25, 0.8801], ["La", "4c", 0.1008, 0.25, 0.3923], ["O", "4c", 0.0173, 0.25, 0.2111], ["O", "4c", 0.0615, 0.25, 0.5855], ["O", "4c", 0.2722, 0.25, 0.805], ["O", "4c", 0.3513, 0.25, 0.5084]], "relaxed_in": "r²SCAN", "starting_structure": "a calculated one from the Alexandria database"}, "values": {"bulk_modulus_GPa": 85.5, "shear_modulus_GPa": 43.4, "young_modulus_GPa": 111, "poisson_ratio": 0.28, "elastically_stable": true, "elastic_constants_GPa": {"C11": 99.2, "C12": 76.2, "C13": 40.3, "C22": 211, "C23": 77.3, "C33": 142, "C44": 51.2, "C55": 43.9, "C66": 41.7}, "density_g_per_cm3": 6.11, "hydrostatic_bulk_modulus_GPa": 77.7, "bulk_modulus_bounds_GPa": [77.7, 93.4], "shear_modulus_bounds_GPa": [42.1, 44.6], "universal_anisotropy_index": 0.5, "bulk_over_shear_modulus": 1.97, "young_moduli_along_x_y_z_GPa": [70.4, 136, 112], "linear_compressibilities_along_x_y_z_per_TPa": [8.11, 0.1, 4.67], "longitudinal_sound_speed_km_per_s": 4.84, "transverse_sound_speed_km_per_s": 2.66, "mean_sound_speed_km_per_s": 2.97, "debye_temperature_K": 346, "minimum_lattice_thermal_conductivity_W_per_m_K": 0.87}, "ground_state": {"method": "r²SCAN", "program": "dft", "energy_above_hull_meV_per_atom": 43, "magnetic_order": "none"}, "notes_on_the_results": {"notes": ["The remaining notes are on the crystal's structure and ground state.", "Learned potentials relaxed some other structures of this formula and put them higher, and DFT didn't calculate them, so one may still be lower."]}, "run_times": {"this_property": ["r²SCAN relaxation in a fixed cell for the elastic constants, 7 runs (28 atoms, 48 k-points): from 16 s (3 steps) to 36 s (6 steps) on 16 vCPUs (AMD EPYC), summing to 3.4 min."]}}